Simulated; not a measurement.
{"formula": "YCoSn2", "space_group": "Cmcm", "property": "Mössbauer parameters", "of": {"nucleus": "119Sn"}, "method": {"name": "r²SCAN", "program": "dft", "known_error": "In our tests its isomer shifts missed 27 measured ones by 0.12 mm/s on average, and its splittings were typically a quarter off, and too large for tin(II)."}, "notes": ["The parameters are for atoms at rest. Velocities are for the γ ray of 23.87 keV. The splitting has the sign of eQVzz, for the excited level's tabulated quadrupole moment Q of −132 mb (Stone, IAEA, INDC(NDS)-0833, 2021).", "The hyperfine field rests on the calculated magnetic order, leaves out its orbital and dipolar parts, and isn't given as a value. At Sb in Pd₂MnSb it was 15% too large (Phys. Rev. C 13, OSTI 7362589).", "The isomer shift is against CaSnO₃ or SnO₂, from the density at the nucleus by a straight line that is fitted to the measured shifts of 27 sites. How well it ranks similar crystals hasn't been tested.", "Spin–orbit coupling is left out, which can move the gradients at and beside Sn. In our tests it moved some heavy elements' by next to nothing, and Bi's in Bi₂Se₃ by over half.", "The gradients are those of the magnetic state, whose order, uneven filling of the orbitals or slight distortion can give a site a gradient or an asymmetry that the structure's symmetry forbids.", "A range runs over a site's atoms, which the magnetic state makes differ.", "The remaining notes are on the crystal's structure and ground state.", "r²SCAN puts the magnetic metals Cr, Fe and Co too low in energy beside many of their compounds, so one that has been made can seem unstable, most of all where that element is among its competing phases.", "r²SCAN can give a metal moments that are too large, or that the real one lacks, and can choose the wrong order."], "caution": "The crystal's structure or ground state is in some doubt; see the notes after the results.", "values": {"sites": {"Sn": {"isomer_shift_mm_per_s": 1.82, "quadrupole_splitting_mm_per_s": -1.29, "Vzz_1e21_V_per_m2": 15.1, "asymmetry": {"from": 0.45, "to": 0.48}, "Vzz_axis": "along b", "contact_hyperfine_field_T": null}}}, "structure": {"cell": {"a": 4.221, "b": 10.814, "c": 7.262}, "sites": [["Y", "4c", 0, 0.0683, 0.25], ["Co", "4c", 0, 0.7932, 0.25], ["Sn", "8f", 0, 0.356, 0.047]], "relaxed_in": "r²SCAN", "starting_structure": "a calculated one from the Alexandria database"}, "ground_state": {"method": "r²SCAN", "program": "dft", "energy_above_hull_meV_per_atom": 77, "magnetic_order": "antiferromagnetic"}, "notes_on_the_results": {"notes": ["At Sn the calculation gives a contact hyperfine field of size 5.4 to 7.0 T.", "By Löwdin's projections, Sn's valence shell holds 1.37 s and 2.91 p electrons, of which the p orbital along the axis of Vzz holds 0.86 electrons, and the two across it 1.02 each on average. These counts move charge from anions to cations, so they compare only between sites with like neighbours, and to about 0.03 electron. In our tests an imbalance of under 0.2 electron followed the gradient poorly. In a few test crystals an s electron was worth about +3.6 mm/s of shift, and a p electron −0.4.", "The remaining notes are on the crystal's structure and ground state.", "Learned potentials relaxed some other structures of this formula and put them higher, and DFT didn't calculate them, so one may still be lower."]}, "run_times": {"this_property": ["r²SCAN single point with electric field gradients, 2 runs (16 atoms, spin-polarised): 2.6 min (288 k-points) and 6.1 min (616 k-points) on 16 vCPUs (AMD EPYC).", "r²SCAN single point (16 atoms, 288 k-points, spin-polarised): 3.3 min on 16 vCPUs (AMD EPYC).", "Together these used 3.2 vCPU-hours."]}}